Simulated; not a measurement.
{"formula": "Sr2PdIn7", "space_group": "P-4m2", "property": "Bader charges", "method": {"name": "r²SCAN, with Bader's analysis of the density", "program": "our DFT code", "known_error": "In our tests on over 100 crystals, our DFT code's and VASP's mean charges of an element differed by 0.01 e in the median, and by about 0.3 e at most, in perchlorates, where our DFT code's match a calculation with all the electrons."}, "notes": ["Sites are numbered by element in the order of the structure's list, and are given only where an element's atoms differ by 0.05 e or more.", "A Bader charge is not an oxidation state: in a salt it's usually smaller, and in an alloy it also counts how the atoms share the space.", "Our own script averages the atoms' charges, and gives any maximum of the density on a bond between two like atoms of a non-metal or metalloid to those atoms.", "Electrons between the atoms, as in an electride, count as an atom's unless the density has a maximum there."], "structure": {"cell": {"a": 4.741, "c": 12.175}, "sites": [["Sr", "2g", 0, 0.5, 0.2323], ["Pd", "1a", 0, 0, 0], ["In", "1b", 0.5, 0.5, 0], ["In", "1c", 0.5, 0.5, 0.5], ["In", "1d", 0, 0, 0.5], ["In", "2g", 0, 0.5, 0.6454], ["In", "2g", 0, 0.5, 0.8769]], "relaxed_in": "r²SCAN", "starting_structure": "a calculated one from the Alexandria database"}, "values": {"mean_charges_e": {"Sr": 1.41, "Pd": -0.84, "In": -0.28}, "charges_of_unlike_sites_e": {"In1": -0.14, "In2": -0.18, "In3": -0.18, "In4": -0.49, "In5": -0.25}, "mean_basin_volumes_Å3": {"Sr": 22.0, "Pd": 26.7, "In": 29.0}}, "ground_state": {"method": "r²SCAN", "program": "our DFT code", "energy_above_hull_meV_per_atom": 71, "magnetic_order": "none"}, "run_times": {"this_property": ["Our DFT code, r²SCAN single point with Bader charges (10 atoms, 324 k-points): 36 s on 4 vCPUs (AMD EPYC)."]}}